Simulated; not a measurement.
{"formula": "Sr2CaP2", "space_group": "Ibam", "property": "point defect", "of": {"defect": "Li on Ca's site"}, "method": {"name": "r²SCAN+rVV10 supercell at one k-point, searched from several starting structures in PBEsol, corrected for its size, and set against HSE06's band edges", "program": "VASP 6.6.1, with our DFT code for the band edges and the permittivity, and pydefect 0.10.1 for the correction", "known_error": "Twenty-four acceptors' levels were 0.26 eV from measured ones on average, and mostly too deep; formation energies were 0.5 eV off for Schottky and Frenkel pairs, nearly all in halides, and a like calculation of neutral oxygen vacancies was 0.8 eV off."}, "notes": ["Charges from +3 to −1 were calculated, in a supercell of 50 atoms whose images lie 11.9 Å apart. There, at one mean-value k-point, away from Γ, VASP relaxed 18 defect structures with PBEsol, and then, with r²SCAN+rVV10, the best at each charge that the defect held. A relaxation stops, often at its first step in the second functional, once it is predicted to gain under 4 meV more in the first or 8 meV in the second, and that gain is counted. One that runs out of steps may have up to 50 meV left. The size correction (after Kumagai and Oba) uses a static permittivity of 11 to 43 by axis.", "The remaining notes are on the crystal's structure and ground state.", "The gap in r²SCAN+rVV10 is typically 20 to 30% too narrow, by our tests."], "caution": "Some of these results are doubtful; see the notes after them.", "values": {"host_band_gap_eV": 1.96, "stable_charges": [1, -1], "transition_levels": [{"charges": "+1/-1", "above_valence_band_eV": 0.44, "below_conduction_band_eV": 1.52}], "formation_energy_with_fermi_level_at_valence_band_top_eV": {"+2": 0.93, "+1": 0.49, "-1": 1.36}, "formation_energy_with_fermi_level_in_mid_gap_eV": 0.38, "growth_for_these_energies": {"favours_the_defect": "most", "chemical_potentials_from_elements_at_0_K_eV": {"Li": -0.81, "Ca": -1.19}, "in_equilibrium_with": ["the phases into which the crystal would decompose, in its place", "solid Sr₃P₂ from the Materials Project", "solid SrCa₂P₂ from Alexandria", "solid Sr₅P₄ (structure by analogy)", "solid LiSrP from the Materials Project"]}}, "structure": {"cell": {"a": 7.665, "b": 11.888, "c": 6.544}, "sites": [["Sr", "8j", 0.1401, 0.3535, 0], ["Ca", "4a", 0, 0, 0.25], ["P", "8j", 0.2471, 0.1105, 0]], "relaxed_in": "r²SCAN+rVV10", "starting_structure": "a calculated one from the Alexandria database"}, "ground_state": {"method": "r²SCAN+rVV10", "program": "our DFT code", "energy_above_hull_meV_per_atom": 49, "magnetic_order": "none"}, "notes_on_the_results": {"notes": ["Aligned by the mean electrostatic potential, HSE06's valence-band top lies 0.29 eV below r²SCAN+rVV10's, and its conduction-band bottom 0.13 eV above r²SCAN+rVV10's, whose gap is 1.54 eV with the supercell's settings. Unless it is said below, a deep level stays put while those edges move, so its depth changes by that edge's shift.", "The level (+1/−1) takes more than one electron at once (negative U), and there the charge 0 lies 0.16 eV higher with its hole self-trapped (and its self-interaction taken out).", "At a charge of −1, it has 4 P at 2.80 to 2.82 Å and 2 Ca at 3.15 Å, where Ca had 4 P at 2.83 Å and 2 Ca at 3.27 Å. At a charge of +1, it has 4 P at 2.54 to 2.61 Å and 2 Ca at 3.07 Å, where Ca had 4 P at 2.83 Å and 2 Ca at 3.27 Å, and lies 0.5 Å off the site, and 2 P atoms have moved 0.9 to 1.0 Å towards the defect's site, and two P have formed a bond of 2.33 Å.", "These energies put the crystal 49 meV per atom above its competing phases of other formulas, so it is taken as level with them, which narrows the chemical potentials' range or fixes them.", "The following capture's numbers are only for information, and aren't settled, since one of its two states is never stable. At a charge of 0 the defect can capture an electron from the conduction-band bottom, which frees 1.69 eV. The atoms then move, by 4.6 amu^½ Å in mass-weighted distance, and give 0.53 eV to phonons, so the emission peaks at 1.16 eV. Of that relaxation, 0.15 eV is the correction for the cell's size, mostly for the ions' polarisation beyond it. The motion and its forces are only those within the cell. By the forces that set off that motion, the phonons' mean energy is 22 meV, and so the Huang–Rhys factor is 24. That makes the band 0.25 eV wide at half its height in the cold, and 0.40 eV at 300 K. The two states' parabolas cross 0.63 eV up, which is the classical barrier to capture without light. Any error in HSE06's gap passes into these energies. This capture is at the level (0/−1), 0.28 eV above the valence-band top and 1.69 eV below the conduction-band bottom. That isn't among the levels above, since the state at a charge of 0 misses being stable by 0.16 eV where it comes nearest. In that state the hole traps itself. It is shared by two P, which close from 4.14 to 3.65 Å and hold 33% of its orbital each.", "With the Fermi level at the valence-band top, the formation energy is 2.94 eV at a charge of +3 and 1.08 eV at 0. By these runs those charges are never stable, and in a larger cell the defect may not keep +3.", "With the Fermi level less than 0.60 eV below the conduction-band bottom its energy is below zero, so it would form until it had pushed the Fermi level back.", "At a charge of +2, where it isn't stable, the last carriers may be the band's own, which only so small a cell holds near the defect. This Li has no valence electron left to give once the defect's charge is −1, so at +1 the further holes are on the host's atoms. Only the nearest neighbours are listed, so longer bonds may be left out."]}, "run_times": {"this_property": ["Our DFT code, r²SCAN single point, 2 runs (10 atoms): 6 s (32 k-points) and 10 s (144 k-points) on 4 vCPUs (AMD EPYC).", "Our DFT code, r²SCAN single point with band energies, 3 runs (10 atoms): from 7 s (32 k-points, bands at 4 k-points) to 14 s (32 k-points, bands at 63 k-points) on 4 vCPUs, summing to 33 s.", "Our DFT code, HSE06 single point with band energies (10 atoms, 32 k-points, bands at 1 k-point): 48 s on 16 vCPUs (Intel Xeon).", "Our DFT code, r²SCAN DFPT Γ-point phonons, permittivity and Born charges with their ground state (10 atoms, 48 k-points, further k-points of its own for the field's response): 56 s on 16 vCPUs (AMD EPYC).", "Our DFT code, r²SCAN DFPT Γ-point phonons with their ground state (10 atoms, 240 k-points): 97 s on 16 vCPUs (Intel Xeon).", "pydefect, finite-size charge corrections, 22 runs: 2 to 4 s each on 4 vCPUs, summing to 56 s.", "Its runs, timed or not, include those on the perfect crystal, and any on an element, but not those behind its hull of competing phases."]}}